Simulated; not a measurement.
{"formula": "HfNi5", "space_group": "P6/mmm", "property": "electric field gradients and quadrupole couplings", "method": {"name": "r²SCAN", "program": "our DFT code", "known_error": "In our tests on 74 crystals, none a known magnet or with a U, 83 quadrupole couplings lay typically 10% from the measured ones, but small ones can be far off, and in four salts with nearly degenerate d orbitals Fe's Mössbauer splittings were mostly 1.6 to 3 times too large."}, "notes": ["The gradients are for atoms at rest. Vzz is the tensor's principal value of largest size. A coupling is the size of eQVzz/h, for the isotope's tabulated quadrupole moment Q (Stone, IAEA, INDC(NDS)-0833, 2021). A site's number counts its element's sites in the structure's order.", "Spin–orbit coupling is left out, which can move the gradients at and beside Hf. In our tests it moved some heavy elements' by next to nothing, and Bi's in Bi₂Se₃ by over half.", "The gradients are those of the magnetic state, whose order, uneven filling of the orbitals or slight distortion can give a site a gradient or an asymmetry that the structure's symmetry forbids. Where it makes a site's atoms differ, the largest is given. An NQR line leaves out the hyperfine field of that order, which would split it."], "caution": "Some of these results are doubtful; see the notes after them.", "values": {"sites": {"Hf": {"Vzz_1e21_V_per_m2": 25.7, "asymmetry": 0.0, "Vzz_axis": "along c", "isotope": "177Hf", "quadrupole_coupling_size_MHz": 2098, "highest_NQR_line_MHz": 450}, "Ni1": {"Vzz_1e21_V_per_m2": 0.46, "asymmetry": 0.0, "isotope": "61Ni", "quadrupole_coupling_size_MHz": 1.82, "highest_NQR_line_MHz": 0.91}, "Ni2": {"Vzz_1e21_V_per_m2": -2.0, "asymmetry": 0.47, "isotope": "61Ni", "quadrupole_coupling_size_MHz": 7.83, "highest_NQR_line_MHz": 4.06}}}, "structure": {"cell": {"a": 4.68, "c": 3.907}, "sites": [["Hf", "1a", 0, 0, 0], ["Ni", "2c", "1/3", "2/3", 0], ["Ni", "3g", 0.5, 0, 0.5]], "relaxed_in": "r²SCAN", "starting_structure": "a guess, made by putting other elements into a known structure and scaling its cell"}, "ground_state": {"method": "r²SCAN", "program": "our DFT code", "energy_above_hull_meV_per_atom": 68, "magnetic_order": "ferromagnetic"}, "notes_on_the_results": {"notes": ["The gradient at Ni1 and Ni2 is less sure than the known error says. In our repeats of gradients over 0.3 × 10²¹ V/m² that passed our other checks, our DFT code's and VASP's sizes differed by over a quarter at 17 of 48 sites of Ni and 12 of 44 of Ir, against 4% of all others.", "At Ni1 and Ni2, a coarser mesh of k-points may change the gradient by up to a quarter, or by 0.04 × 10²¹ V/m² where it is small.", "The remaining notes are on the crystal's structure and ground state.", "Another structure of this formula, one from the Materials Project in space group F-43m, lies 49 meV per atom below the crystal.", "DFT often gives a metal weak moments that the real one lacks, so this one's may not be real."]}, "run_times": {"this_property": ["Our DFT code, r²SCAN single point with electric field gradients (6 atoms, 6,300 k-points, spin-polarised): 75 s on 16 vCPUs (Intel Xeon).", "Our DFT code, r²SCAN single point with electric field gradients (6 atoms, 3,136 k-points, spin-polarised): 2.2 min on 4 vCPUs (Intel Xeon).", "Together these used 29 vCPU-minutes."]}}